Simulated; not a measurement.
{"formula": "Er4YAl15", "space_group": "R-3m", "property": "plasma frequency and Fermi velocity", "method": {"name": "r²SCAN", "program": "Our DFT code and BoltzTraP2 26.3.1", "known_error": "In our tests on 28 metals, its plasma frequencies missed the measured ones by 13% in the median and were mostly too high, most of all in the magnets Fe and FeSn, at 1.7 and 2.6 times the measured."}, "notes": ["BoltzTraP2 interpolated the bands from 3266 irreducible k-points. The sums over the Fermi surface are at 300 K, without spin–orbit coupling. The plasma frequency is Drude's, unscreened. All electrons are taken to have one mean free path λ, which isn't calculated. Correlations that make electrons heavier are left out.", "The remaining notes are on the crystal's structure and ground state.", "Er is calculated as trivalent, with its 4f electrons held in the core, so their moment and levels are left out. Its PAW file is pslibrary's, regenerated with an added f projector that was set by agreement with VASP."], "values": {"plasma_frequency_eV": 3.94, "rms_fermi_velocity_1e5_m_per_s": 6.48, "resistivity_times_mean_free_path_1e-16_ohm_m2": 22.0, "lowest_plasma_frequency_eV": 3.84, "highest_plasma_frequency_eV": 4.12, "resistivity_times_mean_free_path_along_best_axis_1e-16_ohm_m2": 20.6, "resistivity_times_mean_free_path_along_worst_axis_1e-16_ohm_m2": 22.8}, "structure": {"cell": {"a": 6.048, "c": 35.625}, "sites": [["Er", "6c", 0, 0, 0.1311], ["Er", "6c", 0, 0, 0.4001], ["Y", "3a", 0, 0, 0], ["Al", "9e", 0.5, 0, 0], ["Al", "18h", 0.1492, 0.8508, 0.7332], ["Al", "18h", 0.1639, 0.8361, 0.1998]], "relaxed_in": "r²SCAN", "starting_structure": "a calculated one from the Materials Project"}, "ground_state": {"method": "r²SCAN", "program": "our DFT code", "energy_above_hull_meV_per_atom": 3, "magnetic_order_without_4f_moments": "none"}, "notes_on_the_results": {"notes": ["The plasma frequency is 3.84 eV in the ab plane and 4.12 along c, with a root mean square of 3.94. On their own k-mesh, these sums have 0.27 states per eV and atom at the Fermi level.", "The resistivity times λ is 22.8 × 10⁻¹⁶ Ω m² in the ab plane and 20.6 along c, with a harmonic mean of 22.0."]}, "run_times": {"this_property": ["Our DFT code, r²SCAN single point with band energies, 13 runs (20 atoms, 196 k-points): from 10 s (bands at 32 k-points) to 71 s (bands at 1,248 k-points) on 16 vCPUs (AMD EPYC), summing to 7.8 min.", "BoltzTraP2, band interpolation and Boltzmann transport, 5 runs (20 atoms): from 5 s (6 bands, 32 irreducible k-points) to 11 s (7 bands, 1,248 irreducible k-points) on 4 vCPUs (AMD EPYC), summing to 37 s.", "BoltzTraP2, band interpolation and Boltzmann transport (20 atoms, 7 bands, 3,266 irreducible k-points): 61 s on 32 vCPUs (AMD EPYC).", "Together these used 2.7 vCPU-hours."]}}